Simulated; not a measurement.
{"material": "amorphous Hf₀.₈Zr₀.₂O₁.₄₅N₀.₃₆ on Si", "family": "amorphous insulators on silicon, germanium and other cubic channels", "design": {"channel": "Si", "host": "Hf", "guest": "Zr", "share": 0.2, "nitrogen": 0.2}, "what": "one cell of amorphous Hf₀.₈Zr₀.₂O₁.₄₅N₀.₃₆", "formula": "Hf28Zr7N12O52", "method": "Quenched from the melt with the learned potential PET-MAD, which also gave the vibrations, and relaxed with its cell in r²SCAN (our DFT code). The gap with vibrations is from one snapshot, so its difference from the gap at rest is noisy. A gap is at Γ. It passes over one filled level for every 20 anions, and up to as many empty ones that are spread over fewer than ten atoms. The optical permittivity is from r²SCAN in VASP.", "check_against_measurements": {"summary": "This method failed its check, against internal photoemission from one group on 12 channels and photoemission from seven groups on silicon. Between channels, a change in the insulator's conduction edge over the channel's valence edge was 0.68 eV off (root mean square), where 0.5 was allowed and predicting no change gives 0.70. A change of insulator was 0.69 eV off for electrons, against 0.64, and 0.87 for holes, against 0.92. Without silica, both were about twice as far off as predicting no change. Against internal photoemission, the conduction edges of insulators other than silica lay 0.5 eV too low on silicon, on average, and 0.5 eV too high on germanium. Barriers for holes were 0.7 eV too high on average, and Al₂O₃'s and HfO₂'s on silicon 0.9 to 2.3 eV too high. Nine of the alloy channels weren't compared, SiGe among them. The channel's gap, which the barrier for electrons subtracts, is unchecked, as are the density, the permittivity and the bonds.", "properties": {}}, "caveats": ["By our own rule, a cell is partly crystallised if its cations' strongest Bragg peak is over half a perfect crystal's. Glassy ones have 0.15 to 0.4 of it, and some lie between.", "The hybrid's gaps of these glasses can miss those of real films by about 2 eV either way. Silica's is 9.9 eV against a measured 8.9 (Afanas'ev and Stesmans, 2000)."], "quench_ps": 14.1, "partly_crystallised": false, "density_g_cm3": 8.341, "optical_permittivity_zz": 4.75, "gap_ev": {"r2scan": 3.382, "hse06": 4.211, "dielectric_dependent_pbe0": 4.642, "dielectric_dependent_pbe0_with_vibrations": 4.483}, "cations": {"Hf": {"anions_around": 6.143, "median_bond_angstrom": 2.109}, "Zr": {"anions_around": 6.143, "median_bond_angstrom": 2.149}}, "largest_force_left_ev_angstrom": 0.04, "structure_from_learned_potential": {"lattice_angstrom": [[10.992, 0.0, 0.0], [0.0, 10.992, 0.0], [0.0, 0.0, 10.992]], "sites_fractional": [["Hf", 0.1443, 0.8631, 0.9778], ["O", 0.6346, 0.58, 0.6333], ["N", 0.782, 0.3235, 0.6343], ["O", 0.5788, 0.1122, 0.1273], ["Hf", 0.6728, 0.8779, 0.8641], ["Hf", 0.4464, 0.0713, 0.2519], ["Zr", 0.6682, 0.2571, 0.4901], ["Hf", 0.5614, 0.4929, 0.7837], ["O", 0.68, 0.0548, 0.8635], ["N", 0.2116, 0.0079, 0.863], ["O", 0.9396, 0.4972, 0.9409], ["Hf", 0.2053, 0.2256, 0.196], ["N", 0.6089, 0.9308, 0.2818], ["O", 0.8362, 0.7513, 0.2252], ["N", 0.3659, 0.9317, 0.3825], ["Hf", 0.5212, 0.9255, 0.4738], ["Hf", 0.2213, 0.8903, 0.2598], ["N", 0.7122, 0.5553, 0.886], ["Hf", 0.9424, 0.1596, 0.9905], ["Zr", 0.2401, 0.4409, 0.7273], ["O", 0.4565, 0.5526, 0.9297], ["O", 0.1236, 0.1956, 0.0272], ["O", 0.9008, 0.8155, 0.4875], ["O", 0.8842, 0.9752, 0.2881], ["Zr", 0.1162, 0.5361, 0.9755], ["Hf", 0.6149, 0.4058, 0.231], ["O", 0.7217, 0.2662, 0.2909], ["O", 0.2861, 0.2469, 0.7313], ["Hf", 0.5747, 0.1871, 0.9626], ["Hf", 0.1002, 0.2698, 0.4707], ["Hf", 0.7884, 0.1669, 0.7379], ["O", 0.3912, 0.2407, 0.0225], ["O", 0.2451, 0.393, 0.9089], ["O", 0.916, 0.3121, 0.0958], ["Hf", 0.4622, 0.1833, 0.6882], ["Hf", 0.9347, 0.9959, 0.4688], ["O", 0.4339, 0.4733, 0.217], ["Hf", 0.6525, 0.7582, 0.2646], ["O", 0.4019, 0.0257, 0.6137], ["N", 0.9827, 0.9714, 0.9465], ["Hf", 0.3934, 0.3661, 0.4103], ["N", 0.0343, 0.5392, 0.2389], ["O", 0.0331, 0.7124, 0.9584], ["O", 0.8906, 0.6057, 0.6872], ["O", 0.4382, 0.8034, 0.6155], ["Zr", 0.8638, 0.6555, 0.8624], ["Hf", 0.2662, 0.1811, 0.9036], ["O", 0.5327, 0.7145, 0.1387], ["O", 0.7679, 0.2496, 0.9163], ["N", 0.6186, 0.7469, 0.4512], ["O", 0.2948, 0.835, 0.0951], ["O", 0.5838, 0.4191, 0.4091], ["Hf", 0.2354, 0.0226, 0.5108], ["O", 0.5554, 0.1123, 0.4071], ["O", 0.4994, 0.8353, 0.8799], ["Hf", 0.7692, 0.7048, 0.566], ["Hf", 0.9098, 0.4488, 0.5895], ["O", 0.7807, 0.8034, 0.9848], ["O", 0.212, 0.3997, 0.3761], ["O", 0.2731, 0.6018, 0.0768], ["O", 0.2163, 0.4014, 0.1337], ["N", 0.3981, 0.5218, 0.6814], ["O", 0.1081, 0.9527, 0.3931], ["O", 0.0645, 0.8556, 0.156], ["O", 0.4, 0.2513, 0.268], ["O", 0.0873, 0.3973, 0.6124], ["Hf", 0.9753, 0.6895, 0.3304], ["O", 0.3656, 0.5618, 0.4176], ["Hf", 0.3856, 0.4257, 0.0461], ["Hf", 0.4095, 0.7213, 0.0075], ["O", 0.5878, 0.3613, 0.0484], ["Hf", 0.7294, 0.0768, 0.2696], ["N", 0.0667, 0.1108, 0.5643], ["Hf", 0.9154, 0.3977, 0.2545], ["O", 0.8754, 0.0112, 0.6713], ["O", 0.1653, 0.7141, 0.3333], ["O", 0.0548, 0.2281, 0.2926], ["Hf", 0.3435, 0.9035, 0.7658], ["O", 0.1377, 0.5653, 0.8025], ["O", 0.4836, 0.3014, 0.557], ["Zr", 0.7767, 0.4233, 0.002], ["O", 0.1874, 0.9124, 0.6524], ["O", 0.9305, 0.3542, 0.4343], ["O", 0.9743, 0.1861, 0.8089], ["N", 0.2717, 0.0555, 0.188], ["O", 0.7923, 0.1107, 0.4485], ["O", 0.5442, 0.3105, 0.8099], ["N", 0.7642, 0.4917, 0.1828], ["Hf", 0.8949, 0.8993, 0.1061], ["O", 0.2743, 0.771, 0.8699], ["O", 0.871, 0.5847, 0.4535], ["Hf", 0.2291, 0.5502, 0.2672], ["O", 0.8172, 0.069, 0.0986], ["O", 0.7521, 0.7902, 0.7326], ["Zr", 0.0487, 0.0249, 0.7441], ["O", 0.6338, 0.1279, 0.6378], ["O", 0.4401, 0.0905, 0.8543], ["Zr", 0.4707, 0.6356, 0.5491], ["O", 0.2749, 0.2, 0.4652]]}, "structure_after_r2scan": {"lattice_angstrom": [[10.734, 0.094, 0.153], [0.094, 11.041, -0.186], [0.153, -0.186, 11.155]], "sites_fractional": [["Hf", 0.1514, 0.8733, 0.9686], ["O", 0.6313, 0.5841, 0.6322], ["N", 0.7786, 0.3323, 0.6539], ["O", 0.5808, 0.1141, 0.1297], ["Hf", 0.6754, 0.886, 0.8656], ["Hf", 0.4551, 0.087, 0.2651], ["Zr", 0.6918, 0.2516, 0.499], ["Hf", 0.5704, 0.4855, 0.7729], ["O", 0.6865, 0.0619, 0.8691], ["N", 0.2224, 0.007, 0.8532], ["O", 0.9349, 0.5115, 0.9667], ["Hf", 0.1869, 0.2403, 0.1871], ["N", 0.6221, 0.9185, 0.2734], ["O", 0.8521, 0.7396, 0.2151], ["N", 0.372, 0.9336, 0.3769], ["Hf", 0.5275, 0.9151, 0.4639], ["Hf", 0.2284, 0.9017, 0.2519], ["N", 0.7128, 0.5475, 0.8836], ["Hf", 0.9343, 0.16, 0.9933], ["Zr", 0.2346, 0.4334, 0.7226], ["O", 0.4553, 0.5537, 0.9102], ["O", 0.119, 0.1869, 0.0245], ["O", 0.9033, 0.8065, 0.4883], ["O", 0.8871, 0.9591, 0.291], ["Zr", 0.1185, 0.546, 0.9743], ["Hf", 0.5886, 0.4044, 0.2466], ["O", 0.7169, 0.2714, 0.305], ["O", 0.2873, 0.2433, 0.7311], ["Hf", 0.572, 0.1923, 0.9705], ["Hf", 0.0924, 0.2633, 0.461], ["Hf", 0.7904, 0.1737, 0.7478], ["O", 0.3785, 0.2465, 0.0351], ["O", 0.2462, 0.3972, 0.9026], ["O", 0.9087, 0.3149, 0.1026], ["Hf", 0.4701, 0.1805, 0.6868], ["Hf", 0.9412, 0.9872, 0.472], ["O", 0.4167, 0.4848, 0.2057], ["Hf", 0.6603, 0.7425, 0.2521], ["O", 0.4113, 0.0181, 0.615], ["N", 0.9792, 0.9684, 0.9258], ["Hf", 0.3828, 0.3664, 0.442], ["N", 0.0284, 0.5197, 0.2761], ["O", 0.0313, 0.7247, 0.9768], ["O", 0.8886, 0.6103, 0.6915], ["O", 0.4328, 0.7894, 0.6016], ["Zr", 0.8619, 0.6536, 0.8676], ["Hf", 0.2693, 0.1815, 0.8996], ["O", 0.5365, 0.7113, 0.1258], ["O", 0.768, 0.2547, 0.9286], ["N", 0.6205, 0.7367, 0.4392], ["O", 0.3075, 0.8549, 0.083], ["O", 0.5518, 0.4654, 0.4151], ["Hf", 0.2397, 0.024, 0.5124], ["O", 0.5752, 0.0943, 0.4134], ["O", 0.4995, 0.8381, 0.8702], ["Hf", 0.7646, 0.7042, 0.5678], ["Hf", 0.9083, 0.4524, 0.5958], ["O", 0.7768, 0.8021, 0.9826], ["O", 0.2199, 0.3625, 0.3433], ["O", 0.2745, 0.6119, 0.0674], ["O", 0.2018, 0.4143, 0.1184], ["N", 0.396, 0.4944, 0.6539], ["O", 0.115, 0.9439, 0.3959], ["O", 0.0782, 0.9082, 0.1399], ["O", 0.4561, 0.2687, 0.2995], ["O", 0.0906, 0.3964, 0.5985], ["Hf", 0.9736, 0.685, 0.3387], ["O", 0.3242, 0.5545, 0.4252], ["Hf", 0.3845, 0.4346, 0.035], ["Hf", 0.4148, 0.7247, 0.998], ["O", 0.5789, 0.368, 0.0552], ["Hf", 0.7361, 0.068, 0.2766], ["N", 0.0674, 0.1123, 0.5548], ["Hf", 0.8939, 0.3898, 0.2687], ["O", 0.8775, 0.0143, 0.6665], ["O", 0.1578, 0.7192, 0.2978], ["O", 0.0337, 0.2258, 0.2879], ["Hf", 0.3426, 0.884, 0.748], ["O", 0.1217, 0.5604, 0.7999], ["O", 0.5106, 0.2915, 0.5553], ["Zr", 0.7695, 0.431, 0.0175], ["O", 0.1846, 0.9101, 0.6446], ["O", 0.9069, 0.3413, 0.4478], ["O", 0.9768, 0.1861, 0.8133], ["N", 0.2739, 0.0828, 0.2187], ["O", 0.8069, 0.1092, 0.4466], ["O", 0.5479, 0.3089, 0.8129], ["N", 0.7464, 0.4944, 0.1976], ["Hf", 0.9014, 0.8902, 0.1043], ["O", 0.2718, 0.7643, 0.8607], ["O", 0.864, 0.577, 0.4639], ["Hf", 0.2256, 0.5416, 0.2653], ["O", 0.8262, 0.0611, 0.1053], ["O", 0.7474, 0.7979, 0.7303], ["Zr", 0.045, 0.0192, 0.7512], ["O", 0.6486, 0.1259, 0.6404], ["O", 0.4471, 0.1059, 0.858], ["Zr", 0.4713, 0.6195, 0.5287], ["O", 0.2836, 0.2065, 0.4872]]}, "run_times": ["r²SCAN and HSE06 on the channel's crystal in our DFT code (8 atoms): 26 s on 16 vCPUs (Intel Xeon).", "melt, quench and vibrations of the glass with PET-MAD, 6 runs (99 atoms): 2,174 to 2,354 s each on 4 vCPUs (AMD EPYC).", "r²SCAN relaxation of the glass in our DFT code, 6 runs (99 atoms): 204 to 895 s each on 16 vCPUs (AMD EPYC, Intel Xeon).", "levels of the glass in our DFT code, once with HSE06 and twice with dielectric-dependent PBE0, 6 runs (99 atoms): 381 to 1,133 s each on 16 vCPUs (AMD EPYC, Intel Xeon).", "melt and quench of the insulator on the channel with PET-MAD, 10 runs (215 atoms): 589 to 1,355 s each on 16 vCPUs (AMD EPYC, Intel Xeon).", "r²SCAN relaxation of the stack in our DFT code, 10 runs (215 atoms): 275 to 471 s each on 16 vCPUs (Intel Xeon)."]}